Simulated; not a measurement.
{"formula": "CaSb3F15", "space_group": "P2_12_12_1", "property": "spin–orbit splittings at the band edges", "method": {"name": "r²SCAN with spin–orbit coupling", "program": "dft", "known_error": "In our tests on 11 semiconductors with no atom heavier than tellurium, r²SCAN's split-off energies were typically 5% under the measured ones (in Carrier and Wei, arXiv:cond-mat/0403409), while its gaps are usually too narrow, and its spin splittings have had only one test against measurement (Sakano et al., arXiv:1205.3005)."}, "notes": ["The bands, and so the gap, were made self-consistent with spin–orbit coupling, with no atom moved.", "Coordinates of k are in the reciprocal axes of the conventional cell.", "The remaining notes are on the crystal's structure and ground state.", "The gap of a halide in r²SCAN is typically 25 to 35% too narrow, by our tests."], "structure": {"cell": {"a": 10.663, "b": 10.263, "c": 11.382}, "sites": [["Ca", "4a", 0.1147, 0.2502, 0.3865], ["Sb", "4a", 0.0084, 0.7171, 0.7599], ["Sb", "4a", 0.1916, 0.009, 0.1039], ["Sb", "4a", 0.1933, 0.4928, 0.0999], ["F", "4a", 0.0328, 0.5464, 0.8209], ["F", "4a", 0.0401, 0.5875, 0.0847], ["F", "4a", 0.0693, 0.874, 0.1228], ["F", "4a", 0.0438, 0.2723, 0.5818], ["F", "4a", 0.0932, 0.0773, 0.9829], ["F", "4a", 0.105, 0.1128, 0.2177], ["F", "4a", 0.1255, 0.3994, 0.2306], ["F", "4a", 0.133, 0.3641, 0.9996], ["F", "4a", 0.1517, 0.5969, 0.6154], ["F", "4a", 0.1837, 0.8647, 0.5844], ["F", "4a", 0.1772, 0.7654, 0.8109], ["F", "4a", 0.2237, 0.0998, 0.4934], ["F", "4a", 0.2362, 0.4135, 0.4708], ["F", "4a", 0.219, 0.0726, 0.7269], ["F", "4a", 0.2516, 0.3774, 0.7037]], "relaxed_in": "r²SCAN", "starting_structure": "a guess, made by putting other elements into another crystal's structure, and relaxing or resizing it with learned potentials"}, "values": {"r²SCAN_gap_without_the_coupling_eV": 4.96, "r²SCAN_gap_with_the_coupling_eV": 4.96, "valence_top_at": "Γ", "conduction_bottom_at": "near k = (0.33, 0, 0)", "valence_spin_splitting_meV": 0, "valence_spin_splitting_coefficient_α_eV_Å": "under 0.05", "conduction_spin_splitting_meV": 8}, "ground_state": {"method": "r²SCAN", "program": "dft", "energy_above_hull_meV_per_atom": 0, "magnetic_order": "none"}, "notes_on_the_results": {"notes": ["Without the coupling, neither edge is a threefold level that lies clear of the other bands, so no split-off energy is given.", "Spins at the valence edge: the band's two branches lie within 1 meV of each other. Near Γ they have no splitting that is linear in k, or one with a coefficient under 0.05 eV Å. The fit gives about 0.006, which is too small to be resolved here.", "Spins at the conduction edge: the band's two branches lie 7.8 meV apart. The edge lies 0.098 Å⁻¹ from the zone-boundary point k = (0.5, 0, 0), where time reversal makes them meet, and 29 meV lower than the band there. That is more than the splitting, so the edge has been moved by something else, and no linear coefficient describes it."]}, "run_times": {"this_property": ["r²SCAN+SOC single point with band energies (76 atoms, 8 k-points, with a search for the band edges over many further k-points): 31 min on 16 vCPUs (Intel Xeon)."]}}